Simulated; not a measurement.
{"formula": "Ba2GaSe4", "space_group": "P2_1/c", "property": "relaxed structure and ground state", "method": {"name": "HSEsol", "program": "dft", "in_general": "The crystal is relaxed with density functional theory in a plane-wave PAW code, using HSEsol, a hybrid of PBEsol with a quarter of exact exchange at short range, with spin. DFT starts from a learned potential's guess (PET-MAD or PET-OMat) where that lies near the starting structure, and from the starting structure too where the guess goes far. A few collinear magnetic orders are tried wherever a moment survives, and the relaxation keeps the starting symmetry unless such an order lowers it. All this is at 0 K, for perfectly ordered crystals, without zero-point energy, spin–orbit coupling, a Hubbard U or long-range dispersion forces. Here r²SCAN relaxes each crystal first and searches its magnetic orders. HSEsol then relaxes it again on a coarser k-mesh, and its energy is corrected to the usual mesh by the change that r²SCAN shows between the two. In HSE06, where we tested it, that leaves an error of about 2 meV per atom in an insulator, and up to 20 in a metal. Where both functionals give a crystal no moments and a gap of over 0.15 eV, and r²SCAN shows that the coarser mesh displaces its structure, that is corrected in the same way.", "caveats": ["HSEsol keeps HSE06's screening length, which HSE06's authors chose partly by its agreement with 13 solids' measured band gaps, and this crystal may have been among them."]}, "structure": {"cell": {"a": 13.133, "b": 6.394, "c": 20.549, "beta": 104.28}, "sites": [["Ba", "4e", 0.0274, 0.2322, 0.1883], ["Ba", "4e", 0.1185, 0.2377, 0.4616], ["Ba", "4e", 0.3543, 0.7439, 0.4509], ["Ba", "4e", 0.3928, 0.2344, 0.2837], ["Ga", "4e", 0.1964, 0.6828, 0.5996], ["Ga", "4e", 0.385, 0.1764, 0.5979], ["Se", "4e", 0.0797, 0.7275, 0.1648], ["Se", "4e", 0.1106, 0.7354, 0.4822], ["Se", "4e", 0.1868, 0.0509, 0.3262], ["Se", "4e", 0.1881, 0.0798, 0.8252], ["Se", "4e", 0.2279, 0.1895, 0.1255], ["Se", "4e", 0.3734, 0.6963, 0.1152], ["Se", "4e", 0.3836, 0.2458, 0.485], ["Se", "4e", 0.4578, 0.7355, 0.3217]], "relaxed_in": "HSEsol", "starting_structure": "a calculated one from the Materials Project", "before_relaxation": {"space_group": "P2_1/c", "cell": {"a": 13.436, "b": 6.541, "c": 21.035, "beta": 104.29}, "sites": [["Ba", "4e", 0.0275, 0.2315, 0.1876], ["Ba", "4e", 0.1184, 0.2372, 0.462], ["Ba", "4e", 0.3542, 0.7432, 0.4515], ["Ba", "4e", 0.3932, 0.235, 0.2838], ["Ga", "4e", 0.1965, 0.6831, 0.5998], ["Ga", "4e", 0.3849, 0.1769, 0.5982], ["Se", "4e", 0.0793, 0.7272, 0.1644], ["Se", "4e", 0.1108, 0.735, 0.4827], ["Se", "4e", 0.1867, 0.0503, 0.3258], ["Se", "4e", 0.1879, 0.0802, 0.8251], ["Se", "4e", 0.2286, 0.1868, 0.1258], ["Se", "4e", 0.3726, 0.693, 0.1157], ["Se", "4e", 0.3837, 0.2453, 0.4857], ["Se", "4e", 0.4579, 0.7362, 0.3218]]}}, "values": {"volume_Å3_per_atom": 29.86, "density_g_per_cm3": 5.25, "formation_energy_eV_per_atom": -1.645, "band_gap_eV": 1.91, "least_direct_gap_eV": 1.91, "magnetic_order": "none"}, "notes_on_the_results": {"notes": ["Relaxed Ba₂GaSe₄: space group P2_1/c, 56 atoms in the primitive cell, 29.86 Å³ per atom, 5.25 g/cm³", "Neighbours: Ba1 has 9 Se at 3.22 to 3.63 Å. Ba2 has 8 Se at 3.19 to 3.48 Å. Ba3 has 8 Se at 3.26 to 3.60 Å [BaSe₈ triangular dodecahedron]. Ba4 has 8 Se (7 at 3.24 to 3.44 and 1 at 4.17 Å) and 1 Ga at 3.84 Å [1 more Se at 4.51 Å]. Ga1 and Ga2 have 4 Se at 2.34 to 2.45 Å [GaSe₄ tetrahedron, angles 100 to 127°]. Se1 and Se8 have 1 Ga at 2.34 to 2.37 Å and 4 Ba at 3.19 to 3.63 Å. Se2 has 1 Ga at 2.42 Å and 5 Ba at 3.21 to 3.52 Å. Se3 and Se4 have 1 Se at 2.36 Å and 5 Ba at 3.24 to 3.60 Å. Se5 has 2 Ga at 2.43 and 2.45 Å (114° apart) and 3 Ba (1 at 3.22, 1 at 3.35 and 1 at 3.44 Å). Se6 has 2 Ga at 2.39 and 2.42 Å (113° apart) and 2 Ba at 3.27 and 3.35 Å. Se7 has 1 Ga at 2.36 Å and 5 Ba (4 at 3.26 to 3.40 and 1 at 4.17 Å). The shortest Ba–Ga distance is 3.83 Å.", "Formation energy: −1.645 eV per atom, from bcc Ba (space group Im-3m), α-Ga (space group Cmce) and trigonal Se (space group P3_121).", "Magnetism: no moments.", "r²SCAN had relaxed the crystal to 31.15 Å³ per atom.", "Band gap (HSEsol): 1.91 eV, direct, at the zone-boundary point k = (0, 0.5, 0). On this structure r²SCAN's gap is 1.39 eV, and direct. Here k is in the reciprocal axes of the conventional cell."]}, "run_times": {"this_calculation": ["The learned potential PET-MAD, first guess at the structure, which DFT may not use (56 atoms): 14 s on 4 vCPUs (AMD EPYC).", "r²SCAN single point, 3 runs (56 atoms): from 46 s (24 k-points) to 90 s (32 k-points) on 16 vCPUs (Intel Xeon), summing to 3.2 min.", "r²SCAN single point (56 atoms, 3 k-points): 19 s on 4 vCPUs (AMD EPYC).", "r²SCAN relaxation (56 atoms, 8 k-points, 5 steps): 40 s on 16 vCPUs (AMD EPYC).", "HSEsol relaxation (56 atoms, 3 k-points, 5 steps): 21 min on 32 vCPUs (AMD EPYC).", "r²SCAN single point with band energies, 2 runs (56 atoms, 8 k-points): 93 s (bands at 34 k-points) and 2.4 min (bands at 33 k-points) on 16 vCPUs (Intel Xeon).", "HSEsol single point with band energies (56 atoms, 4 k-points, bands at 1 k-point): 10 min on 32 vCPUs (AMD EPYC).", "Together these used 19 vCPU-hours."]}}